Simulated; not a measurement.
{"material": "amorphous Y₀.₈Ti₀.₂O₁.₁₆N₀.₂₉ on GaN", "family": "amorphous insulators on GaN and silicon carbide", "design": {"channel": "GaN", "host": "Y", "guest": "Ti", "share": 0.2, "nitrogen": 0.2}, "what": "one cell of amorphous Y₀.₈Ti₀.₂O₁.₁₆N₀.₂₉", "formula": "Ti8Y32N12O46", "method": "Quenched from the melt with the learned potential PET-MAD, which also gave the vibrations, and relaxed with its cell in r²SCAN (our DFT code). The gap with vibrations is from one snapshot, so its difference from the gap at rest is noisy. A gap is at Γ. It passes over one filled level for every 20 anions, and up to as many empty ones that are spread over fewer than ten atoms. The optical permittivity is from r²SCAN in VASP.", "check_against_measurements": {"summary": "Barriers for holes were compared with 18 photoemission values from three groups, mostly of simple oxides on GaN. A change of insulator within one group's values was 0.63 eV off, against 1.03 eV for predicting no change, but among the metal oxides alone it was hardly better than predicting no change. Barriers for electrons failed the same check (1.6 eV off, no better than no change), and oxynitrides, the interface's own dipole and the other properties are unchecked.", "properties": {"barrier for holes": {"bar": "missed, with an error in a change of 0.63 eV, where 0.5 was allowed and predicting no change gives 1.03", "least_change_taken_as_resolved": "0.65 eV"}}, "failed": {"barrier for electrons": "an error in a change of 1.63 eV, against a bar of 0.50 and 1.60 for predicting no change"}}, "known_limit": "Against 12 measured cases on GaN and SiC, ten of this method's conduction edges were within about 0.8 eV, as often high as low. MgO's was about 3 eV too low, and that of an oxide of Al and Ti 1.5 eV too high. So a change in the barrier for electrons between insulators was no better than predicting none.", "caveats": ["By our own rule, a cell is partly crystallised if its cations' strongest Bragg peak is over half a perfect crystal's. Glassy ones have 0.15 to 0.4 of it, and some lie between.", "The hybrid's gaps of these glasses can miss those of real films by about 2 eV either way. Silica's is 9.9 eV against a measured 8.9 (Afanas'ev and Stesmans, 2000), and MgO's barriers on GaN are 2.3 eV for holes and 0.1 for electrons, against a measured 1.2 and 2.8 (Supardan and colleagues, 2019)."], "quench_ps": 13.8, "partly_crystallised": false, "density_g_cm3": 4.641, "optical_permittivity_zz": 4.424, "gap_ev": {"r2scan": 3.097, "hse06": 3.985, "dielectric_dependent_pbe0": 4.535, "dielectric_dependent_pbe0_with_vibrations": 4.626}, "cations": {"Ti": {"anions_around": 4.625, "median_bond_angstrom": 1.928}, "Y": {"anions_around": 5.969, "median_bond_angstrom": 2.299}}, "largest_force_left_ev_angstrom": 0.038, "structure_from_learned_potential": {"lattice_angstrom": [[11.4, 0.0, 0.0], [0.0, 11.4, 0.0], [0.0, 0.0, 11.4]], "sites_fractional": [["N", 0.8573, 0.059, 0.0849], ["Y", 0.3617, 0.9255, 0.0251], ["Y", 0.9604, 0.8243, 0.4861], ["Y", 0.9509, 0.5692, 0.739], ["O", 0.5383, 0.8691, 0.0444], ["O", 0.8851, 0.2049, 0.6207], ["Y", 0.292, 0.2073, 0.0898], ["Y", 0.8798, 0.4996, 0.0351], ["Ti", 0.1947, 0.2659, 0.368], ["Y", 0.224, 0.0821, 0.8099], ["O", 0.579, 0.4888, 0.3295], ["N", 0.2765, 0.3245, 0.2465], ["Y", 0.7319, 0.0594, 0.5287], ["Y", 0.6653, 0.3034, 0.0199], ["O", 0.2709, 0.5538, 0.0569], ["O", 0.4505, 0.3127, 0.0017], ["O", 0.0214, 0.6074, 0.1237], ["O", 0.2854, 0.4795, 0.5587], ["Y", 0.3834, 0.867, 0.5047], ["O", 0.2343, 0.9336, 0.4082], ["Y", 0.1759, 0.6164, 0.4834], ["Ti", 0.4689, 0.2136, 0.8661], ["O", 0.5229, 0.4787, 0.5607], ["O", 0.8203, 0.0059, 0.6965], ["N", 0.6945, 0.9345, 0.2588], ["Y", 0.4576, 0.1597, 0.5661], ["O", 0.7374, 0.6696, 0.3417], ["O", 0.3004, 0.2587, 0.4901], ["N", 0.062, 0.9493, 0.6025], ["Y", 0.1587, 0.4467, 0.9096], ["O", 0.3606, 0.0462, 0.1834], ["O", 0.7991, 0.4001, 0.4274], ["Y", 0.1542, 0.7236, 0.0202], ["O", 0.0477, 0.3871, 0.0644], ["N", 0.79, 0.5985, 0.8763], ["O", 0.5372, 0.0013, 0.473], ["Y", 0.9437, 0.9211, 0.9392], ["O", 0.5392, 0.605, 0.1126], ["O", 0.5015, 0.7772, 0.3681], ["N", 0.2131, 0.8811, 0.8938], ["Y", 0.6837, 0.3029, 0.3098], ["Y", 0.9347, 0.2755, 0.4538], ["O", 0.3122, 0.0164, 0.6135], ["Y", 0.6498, 0.7233, 0.984], ["O", 0.6274, 0.1557, 0.8893], ["Ti", 0.9724, 0.0759, 0.6908], ["O", 0.0883, 0.3885, 0.3839], ["O", 0.026, 0.6693, 0.5964], ["Ti", 0.1712, 0.0415, 0.527], ["O", 0.6321, 0.186, 0.6297], ["O", 0.1037, 0.1293, 0.3883], ["Y", 0.4385, 0.5006, 0.9619], ["N", 0.8103, 0.1522, 0.3622], ["O", 0.1273, 0.1121, 0.1194], ["O", 0.9534, 0.927, 0.3104], ["O", 0.0462, 0.7048, 0.3595], ["N", 0.3802, 0.2221, 0.7376], ["O", 0.9438, 0.797, 0.7794], ["Y", 0.6923, 0.5383, 0.5045], ["N", 0.2945, 0.7259, 0.6036], ["O", 0.7802, 0.4561, 0.6777], ["N", 0.7617, 0.8544, 0.5079], ["O", 0.3238, 0.4731, 0.8101], ["O", 0.3832, 0.0935, 0.9364], ["Y", 0.6715, 0.0158, 0.0258], ["Y", 0.2286, 0.3356, 0.6687], ["Y", 0.4123, 0.4182, 0.4107], ["Y", 0.5224, 0.0653, 0.2835], ["N", 0.7356, 0.4287, 0.1556], ["Ti", 0.6677, 0.8212, 0.3776], ["Y", 0.7507, 0.2726, 0.7486], ["O", 0.5331, 0.6272, 0.8512], ["Ti", 0.8351, 0.0301, 0.2494], ["O", 0.296, 0.5712, 0.3266], ["Y", 0.9968, 0.2029, 0.0036], ["O", 0.1247, 0.1661, 0.6382], ["Ti", 0.6766, 0.5415, 0.7827], ["Y", 0.1519, 0.4823, 0.2083], ["O", 0.2751, 0.8081, 0.1552], ["Y", 0.9231, 0.7407, 0.2183], ["N", 0.0148, 0.0789, 0.8441], ["O", 0.7483, 0.8759, 0.9135], ["O", 0.6676, 0.6608, 0.6606], ["O", 0.5177, 0.2368, 0.385], ["O", 0.0665, 0.4183, 0.7437], ["O", 0.7756, 0.6598, 0.1157], ["Y", 0.1406, 0.9646, 0.2353], ["O", 0.0278, 0.8475, 0.0959], ["O", 0.1896, 0.2504, 0.9175], ["O", 0.8387, 0.3172, 0.9356], ["Y", 0.4017, 0.6887, 0.2278], ["Y", 0.1417, 0.7901, 0.7311], ["Ti", 0.6706, 0.5633, 0.2122], ["O", 0.6085, 0.397, 0.8492], ["Y", 0.4099, 0.5827, 0.6746], ["O", 0.6231, 0.1708, 0.1567], ["O", 0.0968, 0.629, 0.8607], ["Y", 0.7694, 0.821, 0.7221]]}, "structure_after_r2scan": {"lattice_angstrom": [[11.212, -0.08, -0.14], [-0.08, 11.53, -0.001], [-0.14, -0.001, 11.439]], "sites_fractional": [["N", 0.8582, 0.0601, 0.0887], ["Y", 0.3589, 0.9263, 0.0252], ["Y", 0.9603, 0.8249, 0.4851], ["Y", 0.9513, 0.5714, 0.7383], ["O", 0.5363, 0.8672, 0.0351], ["O", 0.8799, 0.2015, 0.6221], ["Y", 0.2989, 0.2061, 0.0903], ["Y", 0.8808, 0.5003, 0.0353], ["Ti", 0.1935, 0.2614, 0.3608], ["Y", 0.2222, 0.0859, 0.8086], ["O", 0.5797, 0.4894, 0.3294], ["N", 0.2797, 0.3249, 0.2451], ["Y", 0.7293, 0.0603, 0.5324], ["Y", 0.668, 0.2993, 0.0217], ["O", 0.2739, 0.554, 0.0573], ["O", 0.4537, 0.3122, 0.001], ["O", 0.0239, 0.6085, 0.126], ["O", 0.2839, 0.4826, 0.5572], ["Y", 0.3847, 0.8699, 0.507], ["O", 0.2297, 0.93, 0.4118], ["Y", 0.1768, 0.6211, 0.4844], ["Ti", 0.4697, 0.2135, 0.8657], ["O", 0.5235, 0.4753, 0.5612], ["O", 0.8203, 0.0001, 0.6959], ["N", 0.6924, 0.9333, 0.254], ["Y", 0.4564, 0.1645, 0.5646], ["O", 0.739, 0.6712, 0.3389], ["O", 0.2977, 0.2644, 0.4877], ["N", 0.0616, 0.9496, 0.6065], ["Y", 0.1594, 0.4447, 0.9084], ["O", 0.3589, 0.0433, 0.1847], ["O", 0.8004, 0.3978, 0.4331], ["Y", 0.1524, 0.7209, 0.0216], ["O", 0.0481, 0.3894, 0.0631], ["N", 0.792, 0.5999, 0.8759], ["O", 0.5339, 0.0071, 0.4757], ["Y", 0.9496, 0.9223, 0.9367], ["O", 0.5395, 0.6059, 0.1121], ["O", 0.4999, 0.7806, 0.3686], ["N", 0.2043, 0.8849, 0.8951], ["Y", 0.682, 0.3037, 0.3107], ["Y", 0.9353, 0.273, 0.4582], ["O", 0.3139, 0.0193, 0.6137], ["Y", 0.6504, 0.7237, 0.9832], ["O", 0.6303, 0.1558, 0.8889], ["Ti", 0.9704, 0.0761, 0.6909], ["O", 0.0865, 0.3804, 0.377], ["O", 0.0247, 0.6713, 0.5964], ["Ti", 0.1701, 0.0403, 0.5277], ["O", 0.6317, 0.1848, 0.6348], ["O", 0.1054, 0.1229, 0.3859], ["Y", 0.442, 0.4978, 0.9616], ["N", 0.8076, 0.1506, 0.3644], ["O", 0.1296, 0.1162, 0.124], ["O", 0.9535, 0.9243, 0.3097], ["O", 0.0438, 0.7045, 0.3618], ["N", 0.3776, 0.2245, 0.7375], ["O", 0.9447, 0.7949, 0.7808], ["Y", 0.693, 0.5374, 0.5047], ["N", 0.2977, 0.7283, 0.6067], ["O", 0.78, 0.4584, 0.6789], ["N", 0.7582, 0.8542, 0.5068], ["O", 0.3242, 0.473, 0.8081], ["O", 0.3836, 0.0934, 0.9364], ["Y", 0.6709, 0.014, 0.0238], ["Y", 0.2268, 0.3398, 0.6652], ["Y", 0.4093, 0.4203, 0.4093], ["Y", 0.5241, 0.0645, 0.2857], ["N", 0.7365, 0.4285, 0.1566], ["Ti", 0.6685, 0.8186, 0.3731], ["Y", 0.7534, 0.2768, 0.7512], ["O", 0.5339, 0.6248, 0.8516], ["Ti", 0.8348, 0.0291, 0.2513], ["O", 0.295, 0.5725, 0.3274], ["Y", 0.9984, 0.2042, 0.0066], ["O", 0.1218, 0.1672, 0.6338], ["Ti", 0.6762, 0.5408, 0.7832], ["Y", 0.1532, 0.4806, 0.2078], ["O", 0.2767, 0.8068, 0.154], ["Y", 0.9248, 0.7416, 0.2174], ["N", 0.013, 0.0837, 0.8439], ["O", 0.7495, 0.8758, 0.912], ["O", 0.6626, 0.6585, 0.6596], ["O", 0.5171, 0.2371, 0.385], ["O", 0.0644, 0.4188, 0.7402], ["O", 0.7767, 0.6571, 0.1144], ["Y", 0.143, 0.966, 0.2349], ["O", 0.0284, 0.8469, 0.096], ["O", 0.1901, 0.2505, 0.9219], ["O", 0.8406, 0.3184, 0.9367], ["Y", 0.4015, 0.6863, 0.226], ["Y", 0.1433, 0.7902, 0.7319], ["Ti", 0.6717, 0.5622, 0.211], ["O", 0.6098, 0.3978, 0.8508], ["Y", 0.4143, 0.5839, 0.6742], ["O", 0.6192, 0.1696, 0.1565], ["O", 0.0989, 0.6261, 0.8613], ["Y", 0.7674, 0.8187, 0.7217]]}, "run_times": ["r²SCAN and HSE06 on the channel's crystal in our DFT code (4 atoms): 11 s on 16 vCPUs (Intel Xeon).", "melt, quench and vibrations of the glass with PET-MAD, 6 runs (98 atoms): 692 to 1,966 s each on 4 vCPUs (AMD EPYC, Intel Xeon).", "r²SCAN relaxation of the glass in our DFT code, 6 runs (98 atoms): 188 to 644 s each on 16 vCPUs (Intel Xeon).", "levels of the glass in our DFT code, once with HSE06 and twice with dielectric-dependent PBE0, 6 runs (98 atoms): 347 to 699 s each on 16 vCPUs (Intel Xeon).", "melt and quench of the insulator on the channel with PET-MAD, 10 runs (284 atoms): 998 to 2,232 s each on 16 vCPUs (AMD EPYC).", "r²SCAN relaxation of the stack in our DFT code, 10 runs (374 atoms): 447 to 1,255 s each on 16 vCPUs (Intel Xeon)."]}